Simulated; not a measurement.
{"defect": "a vacancy of O", "place": "1.8 Å into the amorphous SiO₂ from interface 1, Si(001) under SiO₂", "stack": "SiO₂ on Si(001) (model 3)", "series": ["the O vacancy in a stack of SiO₂ on Si(001) (model 3), by its depth at interface 1, Si(001) under SiO₂"], "model": "The clean cell has 208 atoms and is 10.9 × 10.9 Å in the plane. It repeats 18 Å of Si and 12 Å of amorphous SiO₂, with no vacuum. In the plane the Si has r²SCAN's lattice constant (a = 5.444 Å). The film is one small, fully bonded network of about 2.2 g/cm³, which stands in for the glass. The channel's atoms with one, two and three bonds to O number 2, 5 and 2 at interface 1, and 2, 5 and 0 at interface 2. The cell is one of 48 networks that were annealed by switching bonds under a model of springs, with six H atoms on chosen sorts of site. The learned potential PET-MAD relaxed the lowest, and r²SCAN chose among eight for a low energy, a clean gap, a small field in the channel and a usual density. The cell was aged until 47 anneals and pushes with PET-MAD proposed nothing that r²SCAN put 0.01 eV lower. r²SCAN then relaxed its atoms and its period. A real interface has many local structures, and this is only one. The disorder of so small a cell leaves a built-in field of about 0.5 V/nm in the film, in HSE06, which shifts its levels with depth.", "method": "Plane-wave PAW DFT in our DFT code, with waves that fade out about a cutoff of 510 eV and end at 561, the one k-point (¼, ¼, ¼) and 0.01 eV of Gaussian smearing. The meta-GGA r²SCAN and the screened hybrid HSE06 each relaxed all the atoms, at a fixed lattice. The learned potential PET-MAD, which knows no charge, relaxed 48 starts near this site and proposed 12 forms. Rough neutral single points, and then the relaxed states' orbitals, suggested which charges could be stable with the Fermi level between about -1.6 and 2.7 eV on HSE06's scale below. No charge past ±4 was tried, nor past ±2 in a cell that differs from the clean one only by an O atom or an added H. r²SCAN relaxed the likeliest forms, and some that were built by rule, with the charge +2 or 0. In each charge that it held, it also relaxed any new form among the lowest two that another learned potential found from those forms and 32 or more distortions. That search had two rounds, whose starts and forms are counted together, repeats included. The second had more and other distortions, and handed up to twice as many forms to r²SCAN. HSE06 relaxed the lowest of them and further starts, with the charge 0. Each charge's lowest state was then solved again, in every functional, with a free spin and a search for lower electronic states. A charge counts only if it stays at the defect. Its periodic images are removed by this study's own solution of Komsa and Pasquarello's model, with a Gaussian charge and a fitted dipole between layers of calculated permittivity, lined up at the far atoms. As a check, HSE06 relaxed each state again in a cell of twice the area, without that search. A layer's band edges are calculated apart, in the same functional on a k-mesh, and lined up by the potential at its inner atoms. They are the bulk material's, and lack a thin layer's confinement, though a monolayer's are those of the lone sheet. A crystal's have r²SCAN's shift from spin–orbit coupling, which nothing else has, and a glass's lie in the tails of its bands. No energy has vibrations or temperature.", "known_errors": "Against 10 measured levels of dangling bonds at Si and SiC under SiO₂, HSE06 was 0.58 eV off on average (28% of the gap). That failed our check, as it did no better between like cases than predicting no change. On Si its +1/0 levels were on average 0.31 eV too low (28%), and its 0/−1 levels 0.13 eV too high (12%). On SiC those of a C adatom over a second-layer C, which may not be the measured centre, were 2.01 eV too high (62%). Against 46 measured levels of main-group defects in bulk crystals, placed in the middle of such stacks' channels, HSE06 gave a value for 43, and was 0.13 eV off on average (7% of the gap). That missed our marks, but beat predicting no change between like cases. Against 24 measured levels of transition metals placed likewise, HSE06 was 0.18 eV off on average (13% of the gap). That passed our check. Against 9 measured levels in insulators, which are less surely assigned, HSE06 gave a value for 7, and was 0.54 eV off on average (8% of the insulator's calculated gap), mostly too low. That missed our marks, but beat predicting no change between like cases. Against 36 measured valence offsets at insulators, HSE06 was 0.73 eV off on average (36% of their size), mostly too low. That missed our marks, but beat predicting no change between like cases. HSE06's isotropic hyperfine couplings were a median of 22% from 9 measured ones. That missed our marks, but beat predicting no change between like cases. This stack's HSE06 barrier for holes from Si into amorphous SiO₂, as a mean over its interfaces, is 0.69 eV (15%) under the median of 4 laboratories' measurements. This stack's HSE06 barrier for electrons from the valence edge of Si into amorphous SiO₂, as a mean over its interfaces, is 0.55 eV (13%) under the median of 2 laboratories' measurements. A 4×4 k-mesh moved r²SCAN's formation energies of seven defects by up to 0.03 eV (about 1%) in a stack on Si that is 12 Å wide, and a Si vacancy's by 0.18 eV (about 5%) in one of 11 Å. The search for forms had one round unless the method says two, and it can miss a lower one, above all in a glass. After one round, a harder search put some charge over 0.1 eV lower in r²SCAN in 18 of 70 random defects, by 0.55 eV on average (19% of those formation energies) and up to 1.3. After two, a third round did so in 8 of 50 others, by 0.47 eV on average (23% of those formation energies) and up to 1.0. A state with fewer than two unpaired electrons had our DFT code's light search for lower electronic states, and its standard one lowered none of 180 such states. In 139 defects, VASP's r²SCAN levels on the same structures differed by 0.02 eV on average (0.8% of the first layer's HSE06 gap).", "notes": ["In charge 0 the atoms ended in different forms in HSE06 and r²SCAN, so part of their difference is one of structure.", "Other charges were tried only in r²SCAN, which gave none that HSE06 took up. This cell can't show a shallow level.", "The defect may have further levels in its own layer's wider gap, since a charge whose orbital lies in the bands of Si can't be kept on it here."], "conventions": "Edges, levels and orbitals count from each functional's own valence edge of Si, where that layer comes nearest to the defect. A formation energy has the Fermi level there, and exchanges atoms with O₂ molecules. Atoms keep their numbers in the clean stack. The near atoms' places count from the defect's centre, with z across the layers. Each is at its periodic image nearest that, so a bond may cross the cell's edge. An IAO charge is an atom's charge in our DFT code's intrinsic atomic orbitals.", "the_site_in_the_clean_stack_in_HSE06": {"atoms": [{"atom": "O200", "bonds_angstrom": ["Si 1.625", "Si 1.648"], "bond_angles_degrees": [132.7], "iao_charge": -0.91}], "distances_between_its_neighbours_angstrom": [3.0]}, "band_edges_eV": {"HSE06": {"Si": {"valence": 0.0, "conduction": 1.13}, "amorphous SiO₂": {"valence": -3.54, "conduction": 3.94}}, "HISS": {"Si": {"valence": 0.0, "conduction": 1.41}, "amorphous SiO₂": {"valence": -4.03, "conduction": 4.51}}, "TASK": {"Si": {"valence": 0.0, "conduction": 1.0}, "amorphous SiO₂": {"valence": -3.35, "conduction": 5.15}}, "r²SCAN": {"Si": {"valence": 0.0, "conduction": 0.76}, "amorphous SiO₂": {"valence": -2.95, "conduction": 3.41}}, "G₀W₀ from HSE06, in the bulk crystal, on HSE06's scale, with no like correction to the defect's levels": {"known_error": "G₀W₀'s edges aren't shown to be better than the hybrids'. It has no vertex terms or vibrations, its gap of Si is 1.41 eV, or 26% over the 1.12 measured at room temperature, and a start from r²SCAN made seven crystals' gaps 6 to 15% narrower.", "Si": {"valence": -0.55, "conduction": 0.86}}}, "lowest held charges as the Fermi level rises through the gap of Si": {"HSE06": ["0"], "HISS": ["0"], "TASK": ["0"], "r²SCAN": ["0"]}, "charge_states": [{"charge": "0", "formation_energy_eV": {"HSE06": 5.08, "HISS": 5.44, "r²SCAN": 5.32}, "in_HSE06": {"net_spin_moment_mu_B": 0, "atoms": [{"atom": "Si117", "bonds_angstrom": {"O198": 1.623, "O183": 1.626, "O206": 1.646, "Si105": 2.374}, "bond_angles_degrees": [94.7, 103.9, 106.5, 109.1, 110.0, 131.3], "iao_charge": 1.45, "iao_charge_in_the_clean_stack": 1.83}, {"atom": "Si105", "bonds_angstrom": {"O174": 1.693, "Si125": 2.359, "Si103": 2.365, "Si117": 2.374}, "bond_angles_degrees": [92.0, 99.8, 101.0, 103.0, 123.3, 141.5], "iao_charge": 0.33, "iao_charge_in_the_clean_stack": 1.05}, {"atom": "Si100", "bonds_angstrom": {"H106": 1.49, "Si93": 2.327, "Si92": 2.332, "Si103": 2.37}, "bond_angles_degrees": [103.1, 103.7, 108.1, 109.7, 113.6, 117.5], "iao_charge": 0.12, "iao_charge_in_the_clean_stack": 0.04}, {"atom": "Si103", "bonds_angstrom": {"Si95": 2.339, "Si96": 2.361, "Si105": 2.365, "Si100": 2.37}, "bond_angles_degrees": [92.6, 99.6, 109.0, 109.5, 116.8, 128.4], "iao_charge": -0.05, "iao_charge_in_the_clean_stack": -0.19}, {"atom": "Si125", "bonds_angstrom": {"O201": 1.63, "O191": 1.635, "O152": 1.654, "Si105": 2.359}, "bond_angles_degrees": [102.0, 107.0, 108.0, 112.0, 112.9, 114.8], "iao_charge": 1.44, "iao_charge_in_the_clean_stack": 1.49}], "distances_across_the_defect_angstrom": {"Si117–Si105": 2.37}, "new_bonds_angstrom": {"Si100–Si103": 2.37, "Si105–Si117": 2.37, "Si105–Si125": 2.36}, "broken_bonds_angstrom": {"Si100–Si105": 3.42, "Si103–Si125": 3.64}, "largest_move_of_a_host_atom_angstrom": {"within 5 Å": 1.4, "beyond": 0.4}, "included_correction_for_periodic_images_eV": 0.0, "near_atoms_angstrom": {"Si117": [0.11, 0.01, 1.54], "Si105": [1.47, 0.27, -0.39], "O183": [-1.43, -0.47, 1.71], "O174": [1.63, 1.94, -0.12], "O206": [0.24, 1.58, 2.01], "H106": [-0.77, 2.09, -1.53], "O198": [1.0, -0.94, 2.52], "Si103": [1.39, 0.12, -2.75], "Si135": [1.07, 2.73, 1.2], "O208": [-1.87, -1.8, -2.14], "Si100": [-0.3, 1.78, -2.9], "Si125": [3.18, -1.28, 0.1], "O203": [0.14, -3.33, -1.39], "O152": [2.57, -2.68, -0.55], "Si126": [-2.22, -1.51, 2.67], "Si98": [-0.68, -2.8, -2.69], "O201": [3.43, -1.54, 1.69], "Si95": [0.78, -1.72, -4.06], "Si92": [-2.0, 0.72, -4.1], "O191": [4.62, -0.88, -0.55], "Si96": [3.3, 0.83, -3.93], "Si93": [0.8, 3.55, -3.94]}}, "change of HSE06's formation energy in a cell of twice the area, eV": 0.1, "higher_forms_without_the_electronic_search": {"HSE06": [{"eV_higher": 0.12, "net_spin_moment_mu_B": 0, "new_bonds_angstrom": {"Si105–Si117": 2.47}}]}}], "to_add_to_HSE06's_formation_energies_eV": {"with O from amorphous SiO₂ that is in equilibrium with the element Si": -4.29}, "charges_tried_and_not_held": {"r²SCAN": {"+2": "a hole lay in the stack's own filled states, wholly or in part"}}, "agreement_of_the_functionals": {"formation_energies_of_one_sign": "1 of 1"}, "run_times": ["r²SCAN relaxation in our DFT code, 7 runs (207 to 208 atoms): 37 to 387 s each on 16 vCPUs (AMD EPYC, AMD EPYC 9755, Intel Xeon, Intel Xeon 6975P-C).", "search of the defect's forms with the learned potential PET-MAD, 2 runs (207 atoms): 457 to 549 s each on 16 vCPUs (AMD EPYC).", "r²SCAN single point with a search for lower states in our DFT code, 2 runs (207 to 208 atoms): 67 to 184 s each on 16 vCPUs (AMD EPYC, Intel Xeon).", "r²SCAN rough single points on the proposed forms in our DFT code, 2 runs (207 atoms): 62 to 116 s each on 16 vCPUs (Intel Xeon).", "relaxations with a learned potential, and not DFT, 2 runs (207 atoms): 5 to 10 s each on one shared H100.", "HSE06 relaxation in our DFT code, 2 runs (208 to 416 atoms): 17 to 32 s each on one H200.", "HSE06 single point with a search for lower states in our DFT code (208 atoms): 27 s on one H200.", "HSE06 relaxation in our DFT code, 2 runs (207 atoms): 355 to 384 s each on 16 vCPUs (AMD EPYC 9755, Intel Xeon Platinum 8488C).", "HSE06 single point with a search for lower states in our DFT code (207 atoms): 1,064 s on 16 vCPUs (Intel Xeon).", "HISS single point with a search for lower states in our DFT code (207 atoms): 3,688 s on 16 vCPUs (Intel Xeon).", "HISS single point with a search for lower states in our DFT code (208 atoms): 50 s on one H200.", "TASK single point with a search for lower states in our DFT code, 2 runs (207 to 208 atoms): 72 to 151 s each on 16 vCPUs (AMD EPYC, Intel Xeon).", "HSE06 relaxation in our DFT code (415 atoms): 602 s on 32 vCPUs (AMD EPYC)."]}